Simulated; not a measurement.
{"formula": "Sr4SbAsO", "space_group": "I4mm", "property": "point defect", "of": {"defect": "Sb on As's site"}, "method": {"name": "r²SCAN+rVV10 supercell at one k-point, searched from several starting structures in PBEsol, corrected for its size, and set against HSE06's band edges", "program": "VASP 6.6.1, with our DFT code for the band edges and the permittivity, and pydefect 0.10.1 for the correction"}, "notes": ["Charges from +2 to −2 were calculated, in a supercell of 56 atoms whose images lie 9.7 Å apart. There, at one mean-value k-point, away from Γ, VASP relaxed 17 defect structures with PBEsol, and then, with r²SCAN+rVV10, the best at each charge that the defect held. A relaxation stops, often at its first step in the second functional, once it is predicted to gain under 4 meV more in the first or 8 meV in the second, and that gain is counted. One that runs out of steps may have up to 50 meV left. The size correction (after Kumagai and Oba) uses a static permittivity of 14 to 21 by axis.", "O₂ is taken as no richer than at 1000 K and 1 bar, and all else is at 0 K.", "An electron that might trap itself beside it wasn't sought. Only the nearest neighbours are listed, so longer bonds may be left out.", "The remaining notes are on the crystal's structure and ground state.", "The gap in r²SCAN+rVV10 is typically 20 to 30% too narrow, by our tests.", "With spin–orbit coupling a gap in r²SCAN+rVV10 is usually too narrow, so it needn't be nearer the real one than the gap without."], "caution": "Some of these results are doubtful; see the notes after them.", "values": {"host_band_gap_eV": 1.74, "stable_charges": [0], "transition_levels": [], "formation_energy_with_fermi_level_at_valence_band_top_eV": {"0": 0.09}, "formation_energy_with_fermi_level_in_mid_gap_eV": 0.09, "growth_for_these_energies": {"favours_the_defect": "most", "chemical_potentials_from_elements_at_0_K_eV": {"Sb": -3.25, "As": -3.39}, "in_equilibrium_with": ["solid Sr₄Sb₂O from the Materials Project"]}, "opposite_growth": {"chemical_potentials_from_elements_at_0_K_eV": {"Sb": -0.53, "As": -0.65}, "in_equilibrium_with": ["solid Sr₄As₂O from the Materials Project"], "adds_to_formation_energy_eV": 0.02}}, "structure": {"cell": {"a": 4.871, "c": 17.063}, "sites": [["Sr", "2a", 0, 0, 0], ["Sr", "2a", 0, 0, 0.3498], ["Sr", "4b", 0, 0.5, 0.1608], ["Sb", "2a", 0, 0, 0.8039], ["As", "2a", 0, 0, 0.5317], ["O", "2a", 0, 0, 0.1465]], "relaxed_in": "r²SCAN+rVV10", "starting_structure": "a calculated one, made by putting other elements into a structure from the Materials Project or the Crystallography Open Database and relaxing it with the learned potential PET-OMat"}, "ground_state": {"method": "r²SCAN+rVV10", "program": "our DFT code", "energy_above_hull_meV_per_atom": 0, "magnetic_order": "none"}, "notes_on_the_results": {"notes": ["Aligned by the mean electrostatic potential, HSE06's valence-band top lies 0.21 eV below r²SCAN+rVV10's, and its conduction-band bottom 0.09 eV above r²SCAN+rVV10's, whose gap is 1.44 eV with the supercell's settings. These values leave out spin–orbit coupling, which narrows the ground state's gap by 0.13 eV. Unless it is said below, a deep level stays put while those edges move, so its depth changes by that edge's shift.", "The defect is neutral at every Fermi level, with no level in the gap.", "At a charge of 0, it has 9 Sr at 3.21 to 3.51 Å, where As had 9 Sr at 3.11 to 3.49 Å.", "These numbers aren't settled, and are only for information. With the Fermi level at the valence-band top, the formation energy came out at 2.92 eV at a charge of +2.", "With the Fermi level at the valence-band top, the formation energy is 3.05 eV at a charge of +1. By these runs that charge is never stable, and in a larger cell the defect may not keep it."], "on_the_method": {"known_error": "This sort of defect wasn't checked systematically, but donors' levels deeper than 0.1 eV were 0.4 eV from measured ones on average, and anion vacancies' 0.6 eV; formation energies were 0.5 eV off for Schottky and Frenkel pairs, nearly all in halides, and a like calculation of neutral oxygen vacancies was 0.8 eV off."}}, "run_times": {"this_property": ["Our DFT code, r²SCAN single point, 2 runs (7 atoms): 9 s (75 k-points) and 14 s (243 k-points) on 4 vCPUs (AMD EPYC).", "Our DFT code, r²SCAN single point with band energies, 6 runs (7 atoms, 75 k-points): from 7 s (bands at 6 k-points) to 19 s (bands at 50 k-points) on 4 vCPUs (AMD EPYC), summing to 62 s.", "Our DFT code, HSE06 single point (7 atoms, 72 k-points): 33 s on 16 vCPUs (AMD EPYC).", "Our DFT code, r²SCAN single point with band energies (7 atoms, 147 k-points, bands at 4 k-points): 13 s on 4 vCPUs (Intel Xeon).", "Our DFT code, r²SCAN DFPT Γ-point phonons, permittivity and Born charges with their ground state (7 atoms, 72 k-points, 576-point k-mesh for the density and further k-points of its own for the field's response): 1.9 min on 16 vCPUs (Intel Xeon).", "pydefect, finite-size charge corrections, 18 runs: 2 to 6 s each on 4 vCPUs, summing to 42 s.", "Its runs, timed or not, include those on the perfect crystal, and any on an element, but not those behind its hull of competing phases."]}}